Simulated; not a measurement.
{"formula": "KHSiO3", "space_group": "Cmce", "property": "electric field gradients and quadrupole couplings", "method": {"name": "r²SCAN", "program": "dft", "known_error": "In our tests on 74 crystals, 83 quadrupole couplings of various elements lay typically 10% from the measured ones, and within 25% four times in five, though small ones can be far off."}, "notes": ["The gradients are for atoms at rest. Vzz is the tensor's principal value of largest size. A coupling is the size of eQVzz/h, for the isotope's tabulated quadrupole moment Q (Stone, IAEA, INDC(NDS)-0833, 2021). A site's number counts its element's sites in the structure's order.", "Our tests had no ²H. Where water or a CH₃, NH₃ or NH₄ group turns, a measured coupling is an average, and can be far smaller.", "The remaining notes are on the crystal's structure and ground state.", "The gap in r²SCAN is typically 20 to 30% too narrow, by our tests."], "values": {"sites": {"K1": {"Vzz_1e21_V_per_m2": -1.84, "asymmetry": 0.19, "Vzz_axis": "at 29° to its shortest bond (to O)", "isotope": "39K", "quadrupole_coupling_size_MHz": 2.68, "highest_NQR_line_MHz": 1.35}, "K2": {"Vzz_1e21_V_per_m2": -2.27, "asymmetry": 0.67, "Vzz_axis": "along a (towards a neighbouring O)", "isotope": "39K", "quadrupole_coupling_size_MHz": 3.31, "highest_NQR_line_MHz": 1.78}, "H1": {"Vzz_1e21_V_per_m2": 0.36, "asymmetry": 0.46, "isotope": "2H", "quadrupole_coupling_size_MHz": 0.025, "highest_NQR_line_MHz": 0.021}, "H2": {"Vzz_1e21_V_per_m2": 2.18, "asymmetry": 0.13, "isotope": "2H", "quadrupole_coupling_size_MHz": 0.151, "highest_NQR_line_MHz": 0.118}, "Si1": {"Vzz_1e21_V_per_m2": -3.59, "asymmetry": 0.62}, "Si2": {"Vzz_1e21_V_per_m2": -3.3, "asymmetry": 0.45}, "O1": {"Vzz_1e21_V_per_m2": 8.89, "asymmetry": 0.7, "isotope": "17O", "quadrupole_coupling_size_MHz": 5.5, "highest_NQR_line_MHz": 1.53}, "O2": {"Vzz_1e21_V_per_m2": 5.04, "asymmetry": 0.04, "isotope": "17O", "quadrupole_coupling_size_MHz": 3.12, "highest_NQR_line_MHz": 0.935}, "O3": {"Vzz_1e21_V_per_m2": 7.77, "asymmetry": 0.31, "isotope": "17O", "quadrupole_coupling_size_MHz": 4.81, "highest_NQR_line_MHz": 1.42}, "O4": {"Vzz_1e21_V_per_m2": 6.65, "asymmetry": 0.39, "isotope": "17O", "quadrupole_coupling_size_MHz": 4.12, "highest_NQR_line_MHz": 1.2}}}, "structure": {"cell": {"a": 11.537, "b": 9.622, "c": 11.221}, "sites": [["K", "8e", 0.25, 0.2378, 0.25], ["K", "8f", 0, 0.1806, 0.5424], ["H", "8c", 0.25, 0.25, 0], ["H", "8f", 0, 0.1659, 0.3092], ["Si", "8d", 0.1976, 0, 0], ["Si", "8f", 0, 0.0161, 0.8152], ["O", "8f", 0, 0.0606, 0.3149], ["O", "8f", 0, 0.1789, 0.8004], ["O", "16g", 0.1131, 0.0469, 0.1122], ["O", "16g", 0.2273, 0.1346, 0.5339]], "relaxed_in": "r²SCAN", "starting_structure": "a measured one from the Crystallography Open Database"}, "ground_state": {"method": "r²SCAN", "program": "dft", "energy_above_hull_meV_per_atom": 0, "magnetic_order": "none"}, "run_times": {"this_property": ["r²SCAN single point with electric field gradients (48 atoms, 72 k-points): 20 s on 16 vCPUs (AMD EPYC)."]}}